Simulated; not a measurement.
{"formula": "CsKTiSeS2", "space_group": "C2/m", "property": "spin–orbit splittings at the band edges", "method": {"name": "r²SCAN with spin–orbit coupling", "program": "dft", "known_error": "In our tests on 11 semiconductors with no atom heavier than tellurium, r²SCAN's split-off energies were typically 5% under the measured ones (in Carrier and Wei, arXiv:cond-mat/0403409), while its gaps are usually too narrow, and its spin splittings have had only one test against measurement (Sakano et al., arXiv:1205.3005)."}, "notes": ["The bands, and so the gap, were made self-consistent with spin–orbit coupling, with no atom moved.", "The crystal has an inversion, which with time reversal keeps every level twofold, so no band's spins are split.", "Coordinates of k are in the reciprocal axes of the conventional cell.", "The remaining notes are on the crystal's structure and ground state.", "The gap in r²SCAN+rVV10 is typically 20 to 30% too narrow, by our tests."], "structure": {"cell": {"a": 13.861, "b": 7.053, "c": 9.983, "beta": 127.32}, "sites": [["Cs", "4i", 0.1902, 0, 0.8145], ["K", "4i", 0.4154, 0, 0.6501], ["Ti", "4i", 0.1211, 0, 0.1872], ["Se", "4i", 0.3157, 0, 0.2576], ["S", "4g", 0, 0.244, 0], ["S", "4i", 0.1259, 0, 0.4105]], "relaxed_in": "r²SCAN+rVV10", "starting_structure": "a calculated one from the Open Quantum Materials Database"}, "values": {"r²SCAN_gap_without_the_coupling_eV": 1.53, "r²SCAN_gap_with_the_coupling_eV": 1.52, "valence_top_at": "near k = (1, 0.12, −0.02)", "conduction_bottom_at": "Γ", "valence_spin_splitting_meV": 0, "valence_spin_splitting_coefficient_α_eV_Å": 0, "conduction_spin_splitting_meV": 0, "conduction_spin_splitting_coefficient_α_eV_Å": 0}, "ground_state": {"method": "r²SCAN+rVV10", "program": "dft", "energy_above_hull_meV_per_atom": 41, "magnetic_order": "none"}, "notes_on_the_results": {"notes": ["Without the coupling, neither edge is a threefold level that lies clear of the other bands, so no split-off energy is given.", "The remaining notes are on the crystal's structure and ground state.", "The crystal's relaxation began in space group P-1 with 12 atoms in the primitive cell, and ended within 0.03 Å of the higher symmetry of space group C2/m."]}, "run_times": {"this_property": ["r²SCAN single point (12 atoms, 36 k-points): 11 s on 4 vCPUs (Intel Xeon).", "r²SCAN single point (12 atoms, 120 k-points): 20 s on 16 vCPUs (Intel Xeon).", "r²SCAN single point with band energies, 2 runs (12 atoms, 36 k-points): 8 s (bands at 30 k-points) and 12 s (bands at 104 k-points) on 16 vCPUs (Intel Xeon).", "r²SCAN single point with band energies (12 atoms, 36 k-points, bands at 15 k-points): 14 s on 4 vCPUs (Intel Xeon).", "r²SCAN+SOC single point with band energies (12 atoms, 36 k-points, with a search for the band edges over many further k-points): 16 s on 16 vCPUs (Intel Xeon).", "Together these used 17 vCPU-minutes."]}}